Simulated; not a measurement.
{"step": "Si2* → 2 Si*", "face": "TaSi₂(10-12)", "about": "Part of a survey of atoms and small clusters of C, B, Si and P, some with N or O, which a precursor or co-reactant might leave in the thermal atomic layer deposition of TaSi2 on itself. The slab was cut from the crystal at rev-vdW-DF2's lattice (a = 4.800, c = 6.586 Å), and is 7.6 Å thick, with its lowest 52% of atoms held and Si outermost. In rev-vdW-DF2 it had the lowest surface energy of 24 endings of 6 low-index faces that aren't polar, each in its smallest cell, at chemical potentials midway between those of the film's equilibria with its two neighbouring solids. In rev-vdW-DF2's tests of this slab with Cl, CO and an adatom, a finer k-mesh than the energies' moved an energy of adsorption by up to 0.009 eV (0.6%), a wider cell (where the site was the same) by 0.01 eV (0.7%), and more held layers by 0.06 eV (3.8%), where the percentages are of those energies' mean size.", "method": "Plane-wave PAW DFT in our DFT code. rev-vdW-DF2 made the structures and vibrations, from starts that learned potentials proposed, and r²SCAN+rVV10, optB88-vdW and RPBE are single points on those structures. optB88-vdW is close kin to rev-vdW-DF2, so their agreement shows little, and RPBE has no dispersion, so it binds large fragments too weakly. A star marks what is adsorbed. Each fragment is alone in its cell on a clean face, where a film that grows is crowded and rough. Energies are electronic, with no zero-point energy unless they say so. The slab is Ta27Si60, with its lowest 45 atoms held, in a cell of 1.53 nm² by 22.5 Å, with a dipole correction. Its k-mesh is 2×2 shifted for structures and 3×3 shifted for energies, which are extrapolated from a Gaussian smearing of 0.2 eV. Each energy had a search for lower electronic states. rev-vdW-DF2's also tested for a magnet, and the other methods have spin only where it found one. Wavenumbers are with the slab held still, so by the reduced mass the stretch of a bond to one of its atoms is too low, by up to about half where that atom is much the lighter. Reactants and products are each at their lowest found, and apart, from runs that aren't among those timed here. Atoms count as bonded within 1.22 times the sum of their covalent radii plus 0.1 Å, and hollows of different stacking aren't told apart.", "search": "The learned potential PET-MAD began 18 scans and 40 guesses with the bonds half made, and refined the lowest, which it also tried at 24 other places. Another learned potential climbed from 32 copies of the lowest tops. DFT tried 4 of the lowest paths, and a lower one may exist. Moves between sites and conformers are taken to be faster than the step. One calculator jumped between all these structures, which is the likely cause of any warning on its trajectory's energy.", "known_errors": ["Against 15 barriers of small molecules on Ru, Rh, Ir and NiAl, derived from measurements (three are those of functionals that match molecular beams, one of them RPBE), the mean absolute error was 0.41 eV (46% of the mean size) in rev-vdW-DF2, 0.50 (55%) in r²SCAN+rVV10, 0.35 (39%) in optB88-vdW and 0.16 (18%) in RPBE. On average rev-vdW-DF2 put the 7 from the gas 0.56 eV (77%) too low, the 5 splittings on the surface 0.29 eV (31%) too low and the 3 recombinations 0.28 eV (22%) too high. In rev-vdW-DF2, 29 differences between them of over 0.2 eV (0.87 on average) were 58% off, and 86% had the right sign. So rev-vdW-DF2 missed our pass mark (0.2 eV and 25%, with differences under 50% off and 85% right in sign). RPBE met it. Trends between faces are barely tested. No measured case had a halogen, a precursor or a large ligand, or was on Mo or a silicide.", "No measured case had B, Si, P, a bare cluster or a C–C scission, and the error in an energy of formation grows with each atom.", "A random 162 steps were searched again on PET-MAD alone, about three times as hard and from another seed. In rev-vdW-DF2 its top was over 0.1 eV lower (about 14% of a typical barrier) in 24, and that much higher in 11. Only 10 of the lower ones were converged saddles that lead to the products, and those were at most 0.5 eV lower.", "As a test of the program alone, VASP made r²SCAN+rVV10 single points on the same structures for 1099 steps of smaller fragments without spin. Its barriers differed from our DFT code's by a mean 0.004 eV (0.6% of their mean size), and by at most 0.03."], "outcome": "The top is a saddle that was converged on DFT's forces, with a negative curvature along its mode. DFT relaxations from its two sides gave the structures before and after it. Those could stop at 0.05 eV/Å, so either may be a shelf and no true minimum.", "top_above_the_reactants_eV": {"rev-vdW-DF2": 0.72, "r²SCAN+rVV10": 0.83, "optB88-vdW": 0.73, "RPBE": 0.76, "range": "0.11 eV, 14% of their mean size (0.11 eV without RPBE)"}, "reaction_energy_eV": {"rev-vdW-DF2": 0.32, "r²SCAN+rVV10": 0.38, "optB88-vdW": 0.29, "RPBE": 0.15, "range": "0.23 eV, 81% of their mean size (0.09 eV without RPBE)", "signs": "agree"}, "rates": {"about": "By transition-state theory, at kT/h over the highest in free energy of the top and the two sides, with no tunnelling, diffusion or count of equivalent paths. Where two fragments meet, a constant is per site, and is to be multiplied by both coverages. The adsorbate's atoms vibrate harmonically on a rigid slab, with imaginary modes and those under 50 cm⁻¹ raised to that, which understates the entropy of what is loosely bound.", "°C": [200, 300, 400], "forward": {"rev-vdW-DF2_zero_point_change_to_the_top_eV": -0.02, "rev-vdW-DF2_prefactor_over_the_top_at_300_°C_per_s": "5.2e+12", "log10_rate_constant_per_s": {"rev-vdW-DF2": [5.2, 6.6, 7.5], "r²SCAN+rVV10": [4.0, 5.6, 6.7], "optB88-vdW": [5.1, 6.5, 7.4], "RPBE": [4.8, 6.2, 7.2], "range": [1.2, 1.0, 0.8], "range_without_RPBE": [1.2, 1.0, 0.8]}}, "backward": {"rev-vdW-DF2_zero_point_change_to_the_top_eV": -0.01, "rev-vdW-DF2_prefactor_over_the_top_at_300_°C_per_s": "4.1e+12", "log10_rate_constant_per_s": {"rev-vdW-DF2": [8.4, 9.1, 9.7], "r²SCAN+rVV10": [7.9, 8.8, 9.3], "optB88-vdW": [8.0, 8.8, 9.4], "RPBE": [6.2, 7.3, 8.1], "range": [2.2, 1.8, 1.6], "range_without_RPBE": [0.5, 0.3, 0.4]}}}, "in_rev-vdW-DF2": {"apart": {"Si2*": "Si to 2 Si and 1 Ta; Si to 1 Si and 2 Ta", "Si*": "Si to 3 Si and 1 Ta"}, "along_the_path": {"before": {"eV_against_the_top_on_the_structures_mesh": -0.62, "parting_Si1–Si2_Å": 2.51, "bonded": "Si to 3 Si and 1 Ta; Si to 3 Si and 2 Ta"}, "top": {"eV_against_the_top_on_the_structures_mesh": 0.0, "parting_Si1–Si2_Å": 3.78, "bonded": "Si to 3 Si and 1 Ta; Si to 3 Si and 3 Ta"}, "after": {"eV_against_the_top_on_the_structures_mesh": 0.0, "parting_Si1–Si2_Å": 3.87, "bonded": "Si to 3 Si and 1 Ta; Si to 3 Si and 3 Ta"}}, "at_the_top": {"bonds_to_the_slab_Å": {"Si1–Si(s)": [2.33, 2.44, 2.51], "Si1–Ta(s)": [2.84], "Si2–Si(s)": [2.28, 2.4, 2.48], "Si2–Ta(s)": [2.58, 2.95, 3.15]}, "bader_charge_e": -0.26, "bader_charges_e": {"Si1": 0.01, "Si2": -0.28}, "work_function_eV": {"clean": 4.94, "with_it": 4.95}, "d_band_centre_of_the_bonded_atoms_when_clean_eV": 0.58, "largest_move_of_a_slab_atom_Å": 0.94, "wavenumbers_cm-1": "201 207 244 282 298 334", "structure_Å": "Si1 0.00 0.00 0.95; Si2 3.28 1.60 -0.02; Ta(s) 0.97 0.71 -1.62; Si(s) -1.64 -0.49 -0.62; Si(s) 1.54 -1.54 -0.29; Si(s) -0.52 2.22 0.11; Si(s) 3.42 1.74 -2.50; Ta(s) 4.13 4.21 -1.57; Ta(s) 3.95 -0.56 -1.26; Si(s) 1.64 3.25 -0.61; Si(s) 5.37 2.49 0.15"}}, "doubts": ["Some of these results are doubtful; see the notes after them."], "notes_on_the_results": {"doubts": ["Si2* moves an atom of the slab by 0.91 Å, so it doesn't simply lie on the face as that was cut.", "On a rigid slab the saddle has no imaginary mode, so its lowest one is left out of the rates.", "The top moves an atom of the slab by 0.94 Å, so it doesn't simply lie on the face as that was cut."]}, "run_times": ["a search for a fragment's poses with the learned potential PET-MAD (89 atoms): 134 s on 16 vCPUs (Intel Xeon).", "a search for a step's saddles with the learned potential PET-MAD (89 atoms): 461 s on 16 vCPUs (AMD EPYC).", "rev-vdW-DF2 search for a saddle and its ends in our DFT code, with the learned potential PET-MAD choosing the steps, 2 runs (89 atoms): 413 to 1,183 s each on 16 vCPUs (AMD EPYC, Intel Xeon).", "rev-vdW-DF2 relaxation of a slab in our DFT code (87 atoms): 36 s on 16 vCPUs (AMD EPYC).", "rev-vdW-DF2 single point on a slab in our DFT code, with a search for lower electronic states, 3 runs (87 to 89 atoms): 24 to 279 s each on 16 vCPUs (AMD EPYC).", "r²SCAN+rVV10 single point on a slab in our DFT code, with a search for lower electronic states, 2 runs (87 to 89 atoms): 109 to 149 s each on 16 vCPUs (AMD EPYC).", "optB88-vdW single point on a slab in our DFT code, with a search for lower electronic states, 2 runs (87 to 89 atoms): 45 to 60 s each on 16 vCPUs (AMD EPYC).", "RPBE single point on a slab in our DFT code, with a search for lower electronic states, 2 runs (87 to 89 atoms): 39 to 41 s each on 16 vCPUs (AMD EPYC).", "searches for saddles and their ends with a learned potential, and not DFT (89 atoms): 6 s on one shared H100.", "rev-vdW-DF2 force constants of an adsorbate by finite differences in our DFT code (89 atoms): 257 s on 16 vCPUs (Intel Xeon)."]}